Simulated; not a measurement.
{"formula": "BaV13O18", "space_group": "P1", "property": "refractive index and optical absorption", "method": {"name": "r²SCAN+U by independent particles, moved to HSE06's gap, without excitons, local fields, phonons or spin–orbit coupling", "program": "dft", "known_error": "We have no test on magnets, and in our tests on 54 other crystals with direct gaps over 1.2 eV, it missed the refractive index measured below the gap by 3% on average."}, "notes": ["HSE06 can hold up moments and open a false gap in a compound that is really a metal, as many with one d electron or a mixed valence are.", "The onsets share the error of HSE06's gap. In our tests on seven magnetic oxides of Ti or V, HSE06's gap was 0.9 to 2.2 eV wider than the measured one.", "The remaining notes are on the crystal's structure and ground state.", "In our tests on oxides, the gap in r²SCAN with a U missed measured ones by 0.5 eV on average, and was about as often too wide as too narrow.", "r²SCAN+U can choose the wrong magnetic order, or give one to a crystal that really has none."], "caution": "Some of these results are doubtful; see the notes after them.", "values": {"refractive_index_at_long_wavelengths": 2.74, "electronic_permittivity": 7.49, "refractive_index_at_589_nm": 2.25, "refractive_index_at_589_nm_by_polarisation": {"at 42° from b": 1.8, "at 41° from a": 2.15, "at 31° from c": 3.22}, "birefringence_at_long_wavelengths": 0.763, "birefringence_at_589_nm": 1.412, "abbe_number": null, "onset_of_direct_absorption_at_1_per_μm_eV": 1.38, "onset_above_band_gap_eV": 0.07, "onset_of_direct_absorption_at_10_per_μm_eV": 1.63, "direct_absorption_at_589_nm_per_μm": 40, "efficiency_of_an_ideal_solar_cell_0.5_μm_thick_by_direct_absorption_percent": 30.9}, "structure": {"cell": {"a": 7.229, "b": 7.701, "c": 7.815, "alpha": 111.2, "beta": 107.12, "gamma": 107.51}, "sites": [["Ba", "1a", 0.0013, -0.0004, -0.0065], ["V", "1a", 0.0845, 0.1961, 0.51], ["V", "1a", 0.1173, 0.6837, 0.1888], ["V", "1a", 0.2285, 0.637, 0.5716], ["V", "1a", 0.3427, 0.5753, 0.9411], ["V", "1a", 0.3988, 0.0536, 0.6295], ["V", "1a", 0.4435, 0.5144, 0.3136], ["V", "1a", 0.5091, 0.0128, 0.9999], ["V", "1a", 0.5729, 0.4906, 0.6805], ["V", "1a", 0.6104, 0.9571, 0.3686], ["V", "1a", 0.6592, 0.4191, 0.0528], ["V", "1a", 0.7688, 0.3697, 0.4241], ["V", "1a", 0.8894, 0.3271, 0.8091], ["V", "1a", 0.9351, 0.8123, 0.4885], ["O", "1a", 0.0629, 0.4596, 0.6734], ["O", "1a", 0.1131, 0.9462, 0.3636], ["O", "1a", 0.1755, 0.4349, 0.0534], ["O", "1a", 0.2197, 0.8963, 0.7361], ["O", "1a", 0.2742, 0.385, 0.4345], ["O", "1a", 0.3358, 0.8364, 0.0984], ["O", "1a", 0.3885, 0.336, 0.7829], ["O", "1a", 0.3991, 0.7746, 0.441], ["O", "1a", 0.4836, 0.2676, 0.1668], ["O", "1a", 0.5024, 0.7275, 0.8227], ["O", "1a", 0.6085, 0.2255, 0.5474], ["O", "1a", 0.6233, 0.6821, 0.221], ["O", "1a", 0.6854, 0.1609, 0.894], ["O", "1a", 0.737, 0.6357, 0.5698], ["O", "1a", 0.7874, 0.1029, 0.2658], ["O", "1a", 0.8344, 0.5765, 0.9442], ["O", "1a", 0.9015, 0.0694, 0.6247], ["O", "1a", 0.9487, 0.5416, 0.3243]], "relaxed_in": "r²SCAN+U (U = 1 eV on V)", "starting_structure": "a calculated one from the Materials Project"}, "ground_state": {"method": "r²SCAN+U", "program": "dft", "energy_above_hull_meV_per_atom": 2, "magnetic_order": "antiferromagnetic"}, "notes_on_the_results": {"notes": ["Every transition is moved up by 0.84 eV, which makes the least direct gap 1.32 eV, as in HSE06. That is also its band gap, to within 0.02 eV.", "The transition across r²SCAN+U's least direct gap is forbidden or nearly so: its Kane energy 2|p|²/m is under 0.01 eV. No transition at that point up to 3.0 eV higher has a mean Kane energy of 1 eV.", "Some polarisation reaches 1 per μm at 1.37 eV, and at 1.61 eV all of them do, a spread of 0.25 eV. The first polarisation lies at 53° from a and the last at 47° from a, 83° apart. In between, the strongest absorption falls back to 1.8 per μm, at 1.46 eV.", "Up to 8 eV, the mean ε₂, smoothed by 0.1 eV, has peaks of 12 at 1.9 eV, 1.3 at 3.0 eV and 3.2 at 5.3 eV.", "Light of 589 nm lies above the direct gap, so the index there is the real part of a complex one, which we haven't tested and which can change fast with the wavelength. The mean index doesn't rise from 656 nm to 486, where it is 3.59 and 1.28, so it has no Abbe number.", "Sunlight (AM1.5G) offers 35.5 mA/cm² above the band gap of 1.31 eV, of which a film 500 nm thick on a mirror, with no reflection at its front, absorbs 33.0. With only the radiative loss of a perfect absorber with that gap, a film's efficiency would be 30.9%. That is as uncertain as the absorption near the edge.", "The shift exceeds the gap that it corrects, so the strength of the absorption near the edge is uncertain. Where that absorption is strong, the index is uncertain too, even at long wavelengths. In a magnet one shift for all transitions is crude, and those within an ion's own shell, which colour many such crystals, are missing."]}, "run_times": {"this_property": ["HSE06 single point with band energies (64 atoms, 8 k-points, bands at 5 k-points, spin-polarised): 7.8 min on 32 vCPUs (AMD EPYC).", "r²SCAN+U single point with independent-particle optics, 2 runs (64 atoms, 90 k-points, spin-polarised): 21 min (1 k-point for the optics, 211 empty bands) and 2.5 h (302 empty bands, k·p interpolation between the k-points) on 32 vCPUs (AMD EPYC).", "Together these used 97 vCPU-hours."]}}